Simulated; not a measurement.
{"formula": "CuAlTe2", "space_group": "I-42d", "property": "relaxed structure and ground state", "method": {"name": "B3LYP", "program": "dft", "in_general": "The crystal is relaxed with density functional theory in a plane-wave PAW code, using B3LYP, a hybrid functional that was fitted to molecules, with a fifth of exact exchange, with spin. DFT starts from a learned potential's guess (PET-MAD or PET-OMat) where that lies near the starting structure, and from the starting structure too where the guess goes far. A few collinear magnetic orders are tried wherever a moment survives, and the relaxation keeps the starting symmetry unless such an order lowers it. All this is at 0 K, for perfectly ordered crystals, without zero-point energy, spin–orbit coupling, a Hubbard U or long-range dispersion forces. Here r²SCAN relaxes each crystal first and searches its magnetic orders. B3LYP then relaxes it again on a coarser k-mesh, and its energy is corrected to the usual mesh by the change that r²SCAN shows between the two. In HSE06, where we tested it, that leaves an error of about 2 meV per atom in an insulator, and up to 20 in a metal. Where both functionals give a crystal no moments and a gap of over 0.15 eV, and r²SCAN shows that the coarser mesh displaces its structure, that is corrected in the same way.", "caveats": ["Spin–orbit coupling, which is left out, may narrow this gap. In our tests on 257 tellurides, pooled over methods from PBE and r²SCAN to hybrids and G₀W₀, it took 0.2 eV off the gap in the median, and up to 0.6."]}, "structure": {"cell": {"a": 6.176, "c": 12.178}, "sites": [["Cu", "4a", 0, 0, 0], ["Al", "4b", 0, 0, 0.5], ["Te", "8d", 0.2503, 0.25, 0.125]], "relaxed_in": "B3LYP", "starting_structure": "a calculated one from the Materials Project", "before_relaxation": {"space_group": "I-42d", "cell": {"a": 6.035, "c": 12.012}, "sites": [["Cu", "4a", 0, 0, 0], ["Al", "4b", 0, 0, 0.5], ["Te", "8d", 0.2416, 0.25, 0.125]]}}, "values": {"volume_Å3_per_atom": 29.03, "density_g_per_cm3": 4.94, "formation_energy_eV_per_atom": -0.616, "band_gap_eV": 2.29, "least_direct_gap_eV": 2.29, "magnetic_order": "none"}, "measured": ["Measured at an unlisted temperature: a = 5.976 Å and c = 11.804 Å (Hahn et al., Zeitschrift für anorganische und allgemeine Chemie 271, 153, 1953; COD 1542203). The relaxed volume is 10.2% larger. Only the cell is compared, since that entry's coordinates are uncertain."], "notes_on_the_results": {"notes": ["Relaxed CuAlTe₂: space group I-42d, 8 atoms in the primitive cell, 29.03 Å³ per atom, 4.94 g/cm³", "Neighbours: Cu has 4 Te at 2.66 Å [CuTe₄ tetrahedron]. Al has 4 Te at 2.66 Å [AlTe₄ tetrahedron]. Te has 2 Al at 2.66 Å and 2 Cu at 2.66 Å.", "Formation energy: −0.616 eV per atom, from fcc Cu (space group Fm-3m), fcc Al (space group Fm-3m) and trigonal Te (space group P3_121).", "Magnetism: no moments.", "r²SCAN had relaxed the crystal to 27.41 Å³ per atom.", "Band gap (B3LYP): 2.29 eV, direct, at Γ. Spin–orbit coupling, which is left out, may narrow this gap. In our tests on 257 tellurides, pooled over methods from PBE and r²SCAN to hybrids and G₀W₀, it took 0.2 eV off the gap in the median, and up to 0.6. On this structure r²SCAN's gap is 1.42 eV, and direct."]}, "run_times": {"this_calculation": ["r²SCAN single point, 4 runs (8 atoms): from 7 s (3×3×3 k-mesh) to 15 s (200 k-points) on 4 vCPUs, summing to 45 s.", "r²SCAN relaxation (8 atoms, 75 k-points, 4 steps): 14 s on 4 vCPUs (Intel Xeon 6975P-C).", "B3LYP relaxation (8 atoms, 3×3×3 k-mesh, 5 steps): 41 s on 16 vCPUs (Intel Xeon).", "r²SCAN single point with band energies, 2 runs (8 atoms, 36 k-points): 8 s (bands at 14 k-points) and 12 s (bands at 49 k-points) on 4 vCPUs (AMD EPYC).", "B3LYP single point with band energies (8 atoms, 75 k-points, bands at 3 k-points): 53 s on 16 vCPUs (Intel Xeon).", "Together these used 30 vCPU-minutes."]}}